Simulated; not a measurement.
{"material": "La₀.₅Bi₀.₅ScO₃/LaInO₃ on LaInO₃(001)", "family": "junctions of perovskite oxides", "design": {"substrate": "LaInO3", "face": "001", "first": "La0.5Bi0.5ScO3", "second": "LaInO3"}, "junction": "La₀.₅Bi₀.₅ScO₃/LaInO₃ on LaInO₃(001)", "structure": "perovskite", "substrate": "LaInO₃", "face": "(001)", "method": {"program": "dft", "version": "0.2.0 for most permittivities and relaxations of superlattices", "settings": "PAW at 520 eV. Each layer is relaxed in r²SCAN as a strained bulk crystal. Its band edges are those of a dielectric-dependent hybrid, which is PBE0 with its share of exact exchange set once to the inverse of the layer's electronic permittivity in r²SCAN. r²SCAN adds the shifts from a finer k-mesh and from spin–orbit coupling. The potentials at the atoms of an r²SCAN superlattice line up the two layers, whose middles are held while the interfaces relax, and the barriers are the mean of its two interfaces'."}, "check_against_measurements": {"summary": "The barrier for holes was compared with five measured junctions (Schafranek et al., 2011; Treske et al., 2015; Baniecki et al., 2017; Kim et al., 2019; Hoffmann et al., 2026), which are too few for a verdict. Two of the five are photoemission values that their authors think 0.3 and 0.4 eV too small, and two more junctions were left out since laboratories disagree. Its mean error was 0.58 eV in a value, more than the measured values' mean size of 0.34 eV, and 0.43 eV in a change between two junctions, which beats predicting no change (0.73 eV) only through one of the five. Two barriers calculated as 1.1 eV were measured as 0.16 and 0.30 eV, and one calculated as −0.54 eV as 0.15 eV. HSE06, which hadn't been chosen beforehand, did better on the same five, with 0.37 eV in a value and 0.16 eV in a change. The barrier for electrons did worse than predicting no change, with a mean error of 1.2 eV on six junctions, whose values were derived from valence offsets and gaps, or from tunnelling fits that their authors call underestimates (Kim et al., 2017 and 2019; Cho et al., 2021). Alloys and the gaps are unchecked.", "properties": {"barrier for holes": {"bar": "missed, with too few cases, an error in a change of 0.43 eV, against a bar of 0.35 and 0.73 for predicting no change, and an error in a value of 0.58 eV, against a bar of 0.17", "least_change_taken_as_resolved": "0.75 eV"}}, "failed": {"barrier for electrons": "an error in a change of 0.83 eV, against a bar of 0.13 and 0.27 for predicting no change"}}, "warnings": "An alloy is one small ordered cell, the interfaces are undoped, and the atoms don't vibrate. Whether a layer could be grown, or would relax its strain, separate or take another structure, is untested. Each bulk layer keeps a centre of inversion, so a ferroelectric is calculated unpolarised. The superlattice's free planes can polarise. In five junctions with a titanate, barring their moves in the plane changed the r²SCAN line-up by up to 0.05 eV. Relaxed in the DFT code's r²SCAN, eleven alloys' lattice constants lay from 0.1% below to 0.8% above the interpolated ones, so an alloy's strains can be out by that much. Two B cations in equal amounts are in rock-salt order, whose gap may be far from a random alloy's. The layers share an AO plane at one interface and a BO₂ plane at the other, and the barriers are the mean of the two. Those planes leave no charge even where the cations' valences differ, so any electron gas is left out.", "definitions": "The barrier for electrons is the second layer's conduction edge less the first's, and that for holes is the first's valence edge less the second's. Of the four methods, the last is the result, and the only one that the check against measurements speaks of. The substrate only sets the lattice in the plane. Strain is positive under tension, against a lattice that in an alloy is interpolated linearly between calculated ones.", "barriers_from_the_first_layer_into_the_second_eV": {"r²SCAN": {"electrons": -0.151, "holes": 0.158}, "HSE06": {"electrons": -0.257, "holes": 0.336}, "dielectric-dependent hybrid": {"electrons": -0.176, "holes": 0.484}, "that hybrid with spin–orbit coupling": {"electrons": 0.446, "holes": 0.476}}, "calculated_alignment": "straddling (type I)", "layers": [{"material": "La₀.₅Bi₀.₅ScO₃", "is_an_ordered_model_of_an_alloy": true, "strains_along_the_cell_vectors_in_the_plane_percent": [2.17, 2.17], "principal_strains_in_the_plane_percent": [2.17, 2.17], "strain_along_the_growth_percent": -1.54, "mean_bonds_A": {"Sc–O": 2.135}, "mean_B_O_B_angles_degrees": {"in the plane": 146.5, "across the plane": 143.7}, "electronic_permittivity_r2scan": 5.32, "share_of_exact_exchange": 0.188, "orbitals_of_the_edges_r2scan": {"valence": {"O 2p": 0.816, "La 5d": 0.007, "La 4f": 0.009, "Bi 6s": 0.144, "Bi 6p": 0.015}, "conduction": {"O 2s": 0.051, "O 2p": 0.165, "Sc 3d": 0.214, "La 5d": 0.02, "La 4f": 0.03, "Bi 6p": 0.507}}, "gap_eV": {"r²SCAN": 3.476, "HSE06": 4.219, "dielectric-dependent hybrid": 4.472, "that hybrid with spin–orbit coupling": 3.857}, "structure_before_relaxing_A": {"symbols": ["O", "O", "O", "O", "O", "O", "O", "O", "O", "O", "O", "O", "Sc", "Sc", "Sc", "Sc", "La", "Bi", "La", "Bi"], "cell": [[5.839, 0.0, 0.0], [0.0, 5.839, 0.0], [0.0, 0.0, 7.978578]], "positions": [[1.313775, 1.605725, -0.19947], [4.233275, 1.313775, 0.19947], [1.605725, 4.525225, -0.19947], [4.525225, 4.233275, 0.19947], [0.291942, 0.0, 1.994645], [2.627558, 2.9195, 1.994645], [1.313775, 1.605725, 4.188759], [4.233275, 1.313775, 3.789819], [1.605725, 4.525225, 4.188759], [4.525225, 4.233275, 3.789819], [-0.291942, 0.0, 5.983934], [3.211442, 2.9195, 5.983934], [0.0, 0.0, 0.0], [2.9195, 2.9195, 0.0], [0.0, 0.0, 3.989289], [2.9195, 2.9195, 3.989289], [2.9195, 0.0, 1.994645], [0.0, 2.9195, 1.994645], [2.9195, 0.0, 5.983934], [0.0, 2.9195, 5.983934]]}, "structure_after_relaxing_A": {"symbols": ["O", "O", "O", "O", "O", "O", "O", "O", "O", "O", "O", "O", "Sc", "Sc", "Sc", "Sc", "La", "Bi", "La", "Bi"], "cell": [[5.839, 0.0, 0.0], [0.0, 5.839, 0.0], [0.0, 0.0, 7.957812]], "positions": [[1.157214, 1.770848, 7.469867], [4.035063, 1.130516, 0.34919], [1.803937, 4.708484, 7.608622], [4.681786, 4.068152, 0.487945], [0.576198, 0.204112, 1.989453], [2.250923, 3.097882, 1.989453], [1.157214, 1.770848, 4.466851], [4.035063, 1.130516, 3.629716], [1.803937, 4.708484, 4.328096], [4.681786, 4.068152, 3.490961], [5.262802, -0.204112, 5.968359], [3.588077, 2.741118, 5.968359], [-0.0, 0.0, -0.0], [2.9195, 2.9195, -0.0], [-0.0, 0.0, 3.978906], [2.9195, 2.9195, 3.978906], [2.92685, -0.244852, 1.989453], [-0.065026, 2.746054, 1.989453], [2.91215, 0.244852, 5.968359], [0.065026, 3.092946, 5.968359]]}}, {"material": "LaInO₃", "is_an_ordered_model_of_an_alloy": false, "strains_along_the_cell_vectors_in_the_plane_percent": [0.0, 0.0], "principal_strains_in_the_plane_percent": [-0.0, -0.0], "strain_along_the_growth_percent": -0.03, "mean_bonds_A": {"In–O": 2.169}, "mean_B_O_B_angles_degrees": {"in the plane": 145.2, "across the plane": 142.3}, "electronic_permittivity_r2scan": 4.48, "share_of_exact_exchange": 0.223, "orbitals_of_the_edges_r2scan": {"valence": {"O 2p": 0.937, "In 4d": 0.052, "La 4f": 0.008}, "conduction": {"O 2s": 0.246, "O 2p": 0.161, "In 5s": 0.34, "La 5s": 0.021, "La 6s": 0.221, "La 4f": 0.008}}, "gap_eV": {"r²SCAN": 3.483, "HSE06": 4.299, "dielectric-dependent hybrid": 4.78, "that hybrid with spin–orbit coupling": 4.78}, "structure_before_relaxing_A": {"symbols": ["O", "O", "O", "O", "O", "O", "O", "O", "O", "O", "O", "O", "In", "In", "In", "In", "La", "La", "La", "La"], "cell": [[5.839, 0.0, 0.0], [0.0, 5.839, 0.0], [0.0, 0.0, 8.257]], "positions": [[1.313775, 1.605725, -0.20644], [4.233275, 1.313775, 0.20644], [1.605725, 4.525225, -0.20644], [4.525225, 4.233275, 0.20644], [0.291929, 0.0, 2.06425], [2.627571, 2.9195, 2.06425], [1.313775, 1.605725, 4.33494], [4.233275, 1.313775, 3.92206], [1.605725, 4.525225, 4.33494], [4.525225, 4.233275, 3.92206], [-0.291929, 0.0, 6.19275], [3.211429, 2.9195, 6.19275], [0.0, 0.0, 0.0], [2.9195, 2.9195, 0.0], [0.0, 0.0, 4.1285], [2.9195, 2.9195, 4.1285], [2.9195, 0.0, 2.06425], [0.0, 2.9195, 2.06425], [2.9195, 0.0, 6.19275], [0.0, 2.9195, 6.19275]]}, "structure_after_relaxing_A": {"symbols": ["O", "O", "O", "O", "O", "O", "O", "O", "O", "O", "O", "O", "In", "In", "In", "In", "La", "La", "La", "La"], "cell": [[5.839, 0.0, 0.0], [0.0, 5.839, 0.0], [0.0, 0.0, 8.254455]], "positions": [[1.163292, 1.755191, 7.760958], [4.082792, 1.164309, 0.493497], [1.756208, 4.674691, 7.760958], [4.675708, 4.083809, 0.493497], [0.657483, 0.253598, 2.063614], [2.262017, 3.173098, 2.063614], [1.163292, 1.755191, 4.620725], [4.082792, 1.164309, 3.63373], [1.756208, 4.674691, 4.620725], [4.675708, 4.083809, 3.63373], [5.181517, -0.253598, 6.190842], [3.576983, 2.665902, 6.190842], [0.0, 0.0, 0.0], [2.9195, 2.9195, 0.0], [0.0, 0.0, 4.127228], [2.9195, 2.9195, 4.127228], [2.993059, -0.274889, 2.063614], [-0.073559, 2.644611, 2.063614], [2.845941, 0.274889, 6.190842], [0.073559, 3.194389, 6.190842]]}}], "superlattice": {"thicknesses_A": {"La₀.₅Bi₀.₅ScO₃": 21.9, "LaInO₃": 26.8}, "atoms_held": [1, 3, 6, 8, 11, 14, 17, 20, 23, 26, 29, 31, 34, 36, 39, 42, 45, 48, 51, 53, 56, 59, 63, 66, 70, 73, 76, 79, 82, 85, 89, 92, 95, 98, 102, 105, 108, 111, 115, 118], "structure_before_relaxing_A": {"symbols": ["O", "O", "O", "O", "O", "O", "O", "O", "O", "O", "O", "O", "O", "O", "O", "O", "O", "O", "O", "O", "O", "O", "O", "O", "O", "O", "O", "O", "O", "O", "O", "O", "O", "Sc", "Sc", "Sc", "Sc", "Sc", "Sc", "Sc", "Sc", "Sc", "Sc", "Sc", "La", "La", "La", "Bi", "Bi", "Bi", "La", "La", "Bi", "Bi", "Bi", "O", "O", "O", "O", "O", "O", "O", "O", "O", "O", "O", "O", "O", "O", "O", "O", "O", "O", "O", "O", "O", "O", "O", "O", "O", "O", "O", "O", "O", "O", "O", "O", "O", "O", "O", "O", "O", "O", "O", "In", "In", "In", "In", "In", "In", "In", "In", "In", "In", "In", "In", "In", "La", "La", "La", "La", "La", "La", "La", "La", "La", "La", "La", "La", "La"], "cell": [[5.839, 0.0, 0.0], [0.0, 5.839, 0.0], [0.0, 0.0, 48.710962]], "positions": [[1.157214, 1.770848, 48.223017], [1.157214, 1.770848, 7.469867], [1.157214, 1.770848, 15.427679], [4.035063, 1.130516, 8.307002], [4.035063, 1.130516, 16.264814], [1.803937, 4.708484, 48.361772], [1.803937, 4.708484, 7.608622], [1.803937, 4.708484, 15.566434], [4.681786, 4.068152, 8.445757], [4.681786, 4.068152, 16.403569], [0.576198, 0.204112, 1.989453], [0.576198, 0.204112, 9.947265], [0.576198, 0.204112, 17.905077], [2.250923, 3.097882, 1.989453], [2.250923, 3.097882, 9.947265], [2.250923, 3.097882, 17.905077], [1.157214, 1.770848, 4.466851], [1.157214, 1.770848, 12.424663], [1.157214, 1.770848, 20.382475], [4.035063, 1.130516, 3.629716], [4.035063, 1.130516, 11.587528], [4.035063, 1.130516, 19.54534], [1.803937, 4.708484, 4.328096], [1.803937, 4.708484, 12.285908], [1.803937, 4.708484, 20.24372], [4.681786, 4.068152, 3.490961], [4.681786, 4.068152, 11.448773], [4.681786, 4.068152, 19.406585], [5.262802, 5.634888, 5.968359], [5.262802, 5.634888, 13.926171], [3.588077, 2.741118, 5.968359], [3.588077, 2.741118, 13.926171], [3.588077, 2.741118, 21.883983], [0.0, 0.0, -0.0], [0.0, 0.0, 7.957812], [0.0, 0.0, 15.915624], [2.9195, 2.9195, 7.957812], [2.9195, 2.9195, 15.915624], [0.0, 0.0, 3.978906], [0.0, 0.0, 11.936718], [0.0, 0.0, 19.89453], [2.9195, 2.9195, 3.978906], [2.9195, 2.9195, 11.936718], [2.9195, 2.9195, 19.89453], [2.92685, 5.594148, 1.989453], [2.92685, 5.594148, 9.947265], [2.92685, 5.594148, 17.905077], [5.773974, 2.746054, 1.989453], [5.773974, 2.746054, 9.947265], [5.773974, 2.746054, 17.905077], [2.91215, 0.244852, 5.968359], [2.91215, 0.244852, 13.926171], [0.065026, 3.092946, 5.968359], [0.065026, 3.092946, 13.926171], [0.065026, 3.092946, 21.883983], [1.163292, 1.755191, 23.454099], [1.163292, 1.755191, 31.708554], [1.163292, 1.755191, 39.96301], [4.082792, 1.164309, 24.441094], [4.082792, 1.164309, 32.695548], [4.082792, 1.164309, 40.950004], [4.082792, 1.164309, 0.493497], [1.756208, 4.674691, 23.454099], [1.756208, 4.674691, 31.708554], [1.756208, 4.674691, 39.96301], [4.675708, 4.083809, 24.441094], [4.675708, 4.083809, 32.695548], [4.675708, 4.083809, 40.950004], [4.675708, 4.083809, 0.493497], [0.657483, 0.253598, 26.011211], [0.657483, 0.253598, 34.265666], [0.657483, 0.253598, 42.520121], [2.262017, 3.173098, 26.011211], [2.262017, 3.173098, 34.265666], [2.262017, 3.173098, 42.520121], [1.163292, 1.755191, 28.568322], [1.163292, 1.755191, 36.822777], [1.163292, 1.755191, 45.077232], [4.082792, 1.164309, 27.581327], [4.082792, 1.164309, 35.835781], [4.082792, 1.164309, 44.090237], [1.756208, 4.674691, 28.568322], [1.756208, 4.674691, 36.822777], [1.756208, 4.674691, 45.077232], [4.675708, 4.083809, 27.581327], [4.675708, 4.083809, 35.835781], [4.675708, 4.083809, 44.090237], [5.181517, 5.585402, 21.883984], [5.181517, 5.585402, 30.138438], [5.181517, 5.585402, 38.392894], [5.181517, 5.585402, 46.647349], [3.576983, 2.665902, 30.138438], [3.576983, 2.665902, 38.392894], [3.576983, 2.665902, 46.647349], [0.0, 0.0, 23.947597], [0.0, 0.0, 32.202052], [0.0, 0.0, 40.456506], [2.9195, 2.9195, 23.947597], [2.9195, 2.9195, 32.202052], [2.9195, 2.9195, 40.456506], [2.9195, 2.9195, -0.0], [0.0, 0.0, 28.074824], [0.0, 0.0, 36.32928], [0.0, 0.0, 44.583734], [2.9195, 2.9195, 28.074824], [2.9195, 2.9195, 36.32928], [2.9195, 2.9195, 44.583734], [2.993059, 5.564111, 26.011211], [2.993059, 5.564111, 34.265666], [2.993059, 5.564111, 42.520121], [5.765441, 2.644611, 26.011211], [5.765441, 2.644611, 34.265666], [5.765441, 2.644611, 42.520121], [2.845941, 0.274889, 21.883984], [2.845941, 0.274889, 30.138438], [2.845941, 0.274889, 38.392894], [2.845941, 0.274889, 46.647349], [0.073559, 3.194389, 30.138438], [0.073559, 3.194389, 38.392894], [0.073559, 3.194389, 46.647349]]}, "structure_after_relaxing_A": {"symbols": ["O", "O", "O", "O", "O", "O", "O", "O", "O", "O", "O", "O", "O", "O", "O", "O", "O", "O", "O", "O", "O", "O", "O", "O", "O", "O", "O", "O", "O", "O", "O", "O", "O", "Sc", "Sc", "Sc", "Sc", "Sc", "Sc", "Sc", "Sc", "Sc", "Sc", "Sc", "La", "La", "La", "Bi", "Bi", "Bi", "La", "La", "Bi", "Bi", "Bi", "O", "O", "O", "O", "O", "O", "O", "O", "O", "O", "O", "O", "O", "O", "O", "O", "O", "O", "O", "O", "O", "O", "O", "O", "O", "O", "O", "O", "O", "O", "O", "O", "O", "O", "O", "O", "O", "O", "O", "In", "In", "In", "In", "In", "In", "In", "In", "In", "In", "In", "In", "In", "La", "La", "La", "La", "La", "La", "La", "La", "La", "La", "La", "La", "La"], "cell": [[5.839, 0.0, 0.0], [0.0, 5.839, 0.0], [0.0, 0.0, 48.710962]], "positions": [[1.175173, 1.696747, 48.180204], [1.157214, 1.770848, 7.469867], [1.161553, 1.769139, 15.427204], [4.035063, 1.130516, 8.307002], [4.045721, 1.137079, 16.268514], [1.746456, 4.696626, 48.250079], [1.803937, 4.708484, 7.608622], [1.806348, 4.708626, 15.568319], [4.681786, 4.068152, 8.445757], [4.681637, 4.070889, 16.404325], [0.593519, 0.17794, 1.984844], [0.576198, 0.204112, 9.947265], [0.583607, 0.206354, 17.907562], [2.216748, 3.136388, 1.999843], [2.250923, 3.097882, 9.947265], [2.259862, 3.092196, 17.912195], [1.155705, 1.768128, 4.470769], [1.157214, 1.770848, 12.424663], [1.184142, 1.76166, 20.410917], [4.016548, 1.127755, 3.622512], [4.035063, 1.130516, 11.587528], [4.066756, 1.151387, 19.520338], [1.7849, 4.697979, 4.348553], [1.803937, 4.708484, 12.285908], [1.835104, 4.720916, 20.244457], [4.663326, 4.079834, 3.472707], [4.681786, 4.068152, 11.448773], [4.691134, 4.072553, 19.404098], [5.260673, 5.635069, 5.965406], [5.262802, 5.634888, 13.926171], [3.58658, 2.745464, 5.966274], [3.588077, 2.741118, 13.926171], [3.633081, 2.698135, 21.892523], [0.014924, 0.038045, -0.019237], [0.0, 0.0, 7.957812], [0.005058, 0.000501, 15.917434], [2.9195, 2.9195, 7.957812], [2.918376, 2.921294, 15.919196], [-0.001155, 0.004589, 3.971731], [0.0, 0.0, 11.936718], [0.007802, -8.4e-05, 19.895424], [2.910643, 2.918306, 3.984479], [2.9195, 2.9195, 11.936718], [2.933746, 2.926619, 19.894743], [2.929353, 5.595053, 1.975061], [2.92685, 5.594148, 9.947265], [2.933314, 5.600707, 17.908816], [5.763228, 2.764925, 1.988625], [5.773974, 2.746054, 9.947265], [5.762638, 2.740633, 17.900256], [2.911571, 0.241854, 5.966349], [2.91215, 0.244852, 13.926171], [0.072388, 3.098518, 5.970978], [0.065026, 3.092946, 13.926171], [0.070378, 3.086688, 21.881101], [1.079198, 1.831015, 23.43927], [1.163292, 1.755191, 31.708554], [1.16456, 1.753949, 39.963577], [4.044211, 1.155243, 24.404188], [4.082792, 1.164309, 32.695548], [4.084634, 1.165465, 40.956698], [4.069218, 1.096898, 0.349292], [1.826989, 4.745408, 23.524275], [1.756208, 4.674691, 31.708554], [1.757764, 4.674677, 39.962797], [4.65019, 4.106464, 24.48883], [4.675708, 4.083809, 32.695548], [4.677827, 4.082631, 40.95257], [4.750995, 4.05098, 0.45039], [0.644852, 0.264962, 25.991148], [0.657483, 0.253598, 34.265666], [0.656281, 0.249977, 42.525227], [2.252375, 3.154669, 26.011288], [2.262017, 3.173098, 34.265666], [2.263216, 3.173765, 42.51772], [1.165406, 1.748917, 28.570328], [1.163292, 1.755191, 36.822777], [1.155039, 1.762188, 45.062533], [4.088341, 1.169808, 27.570932], [4.082792, 1.164309, 35.835781], [4.075472, 1.153309, 44.110459], [1.756019, 4.675453, 28.558357], [1.756208, 4.674691, 36.822777], [1.753786, 4.670766, 45.087468], [4.677748, 4.080284, 27.592453], [4.675708, 4.083809, 35.835781], [4.67652, 4.083428, 44.094334], [5.234357, 5.647496, 21.870251], [5.181198, 5.586476, 30.137045], [5.181517, 5.585402, 38.392894], [5.21962, 5.586425, 46.685669], [3.575634, 2.66381, 30.138109], [3.576983, 2.665902, 38.392894], [3.576176, 2.696005, 46.631025], [-0.007357, -0.026151, 23.931694], [0.0, 0.0, 32.202052], [0.000983, -0.001093, 40.459292], [2.917085, 2.936069, 23.952404], [2.9195, 2.9195, 32.202052], [2.921466, 2.9197, 40.455636], [2.918224, 2.904912, -0.039099], [-0.001989, 1.7e-05, 28.0684], [0.0, 0.0, 36.32928], [0.001621, -0.002583, 44.597507], [2.917585, 2.916542, 28.073934], [2.9195, 2.9195, 36.32928], [2.916047, 2.919206, 44.576797], [2.98583, 5.559135, 26.006995], [2.993059, 5.564111, 34.265666], [2.99353, 5.563843, 42.522802], [5.754358, 2.641331, 26.009329], [5.765441, 2.644611, 34.265666], [5.767925, 2.641441, 42.526554], [2.903788, 0.255279, 21.901489], [2.844088, 0.273428, 30.137586], [2.845941, 0.274889, 38.392894], [2.87131, 0.271028, 46.649264], [0.070625, 3.193973, 30.135186], [0.073559, 3.194389, 38.392894], [0.082334, 3.197578, 46.64815]]}}, "run_times": ["r²SCAN relaxation of a strained layer in the DFT code, 4 runs (20 atoms): 37 to 165 s each on 16 vCPUs (AMD EPYC, Intel Xeon).", "r²SCAN bands and permittivity of a strained layer in the DFT code, 2 runs (20 atoms): 61 to 87 s each on 16 vCPUs (AMD EPYC).", "r²SCAN, HSE06, dielectric-dependent hybrid and spin–orbit levels of a strained layer in the DFT code, 2 runs (20 atoms): 256 to 300 s each on 16 vCPUs (AMD EPYC, Intel Xeon).", "r²SCAN relaxation of the superlattice (120 atoms): 410 s on 16 vCPUs (Intel Xeon)."]}